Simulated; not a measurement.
{"formula": "BaPt(BO3)2", "space_group": "R-3", "property": "Bader charges", "method": {"name": "r²SCAN, with Bader's analysis of the density", "program": "our DFT code", "known_error": "In our tests on over 100 crystals, our DFT code's and VASP's mean charges of an element differed by 0.01 e in the median, and by about 0.3 e at most, in perchlorates, where our DFT code's match a calculation with all the electrons."}, "notes": ["A Bader charge is not an oxidation state: in a salt it's usually smaller, and in an alloy it also counts how the atoms share the space.", "Our own script averages the atoms' charges, and gives any maximum of the density on a bond between two like atoms of a non-metal or metalloid to those atoms.", "The values leave out spin–orbit coupling.", "The remaining notes are on the crystal's structure and ground state.", "In our tests on compounds of Rh, Ir, Pd, Pt or Au with oxygen or a halogen, the gap in r²SCAN was typically 30 to 50% narrower than HSE06's, which may itself be too wide."], "structure": {"cell": {"a": 4.919, "c": 17.923}, "sites": [["Ba", "3a", 0, 0, 0], ["Pt", "3b", 0, 0, 0.5], ["B", "6c", 0, 0, 0.2252], ["O", "18f", 0.0336, 0.4142, 0.898]], "relaxed_in": "r²SCAN", "starting_structure": "a calculated one, made by putting other elements into a structure from the Materials Project or the Crystallography Open Database and relaxing it with the learned potential PET-OMat"}, "values": {"mean_charges_e": {"Ba": 1.68, "Pt": 1.75, "B": 2.41, "O": -1.37}, "mean_basin_volumes_Å3": {"Ba": 24.6, "Pt": 12.4, "B": 1.7, "O": 14.1}}, "ground_state": {"method": "r²SCAN", "program": "our DFT code", "energy_above_hull_meV_per_atom": 26, "magnetic_order": "none"}, "run_times": {"this_property": ["Our DFT code, r²SCAN single point with Bader charges (10 atoms, 320 k-points): 19 s on 4 vCPUs (AMD EPYC)."]}}